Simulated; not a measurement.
{"formula": "Y2CoPd", "space_group": "P4/mmm", "property": "electric field gradients and quadrupole couplings", "method": {"name": "r²SCAN", "program": "our DFT code", "known_error": "In our tests on 74 crystals, none a known magnet or with a U, 83 quadrupole couplings lay typically 10% from the measured ones, but small ones can be far off, and in four salts with nearly degenerate d orbitals Fe's Mössbauer splittings were mostly 1.6 to 3 times too large."}, "notes": ["The gradients are for atoms at rest. Vzz is the tensor's principal value of largest size. A coupling is the size of eQVzz/h, for the isotope's tabulated quadrupole moment Q (Stone, IAEA, INDC(NDS)-0833, 2021).", "The gradient at Pd is what is left of large parts that cancel. In our repeats of gradients over 0.3 × 10²¹ V/m² that passed our other checks, our DFT code's and VASP's sizes differed by over a quarter at 3 of 36 sites of Pd and 12 of 55 of Pt.", "The gradients are those of the magnetic state, whose order, uneven filling of the orbitals or slight distortion can give a site a gradient or an asymmetry that the structure's symmetry forbids. Where it makes a site's atoms differ, the largest is given. An NQR line leaves out the hyperfine field of that order, which would split it.", "The remaining notes are on the crystal's structure and ground state.", "r²SCAN puts the magnetic metals Cr, Fe and Co too low in energy beside many of their compounds, so one that has been made can seem unstable, most of all where that element is among its competing phases.", "r²SCAN can give a metal moments that are too large, or that the real one lacks, and can choose the wrong order."], "caution": "Some of these results are doubtful; see the notes after them.", "values": {"sites": {"Y": {"Vzz_1e21_V_per_m2": 0.94, "asymmetry": 0.0}, "Co": {"Vzz_1e21_V_per_m2": 1.16, "asymmetry": 0.0, "Vzz_axis": "along c", "isotope": "59Co", "quadrupole_coupling_size_MHz": 11.8, "highest_NQR_line_MHz": 2.52}, "Pd": {"Vzz_1e21_V_per_m2": -4.25, "asymmetry": 0.0, "isotope": "105Pd", "quadrupole_coupling_size_MHz": 67.9, "highest_NQR_line_MHz": 20.4}}}, "structure": {"cell": {"a": 3.456, "c": 6.86}, "sites": [["Y", "2g", 0, 0, 0.2416], ["Co", "1c", 0.5, 0.5, 0], ["Pd", "1d", 0.5, 0.5, 0.5]], "relaxed_in": "r²SCAN", "starting_structure": "a calculated one from the Alexandria database"}, "ground_state": {"method": "r²SCAN", "program": "our DFT code", "energy_above_hull_meV_per_atom": 5, "magnetic_order": "ferromagnetic"}, "notes_on_the_results": {"notes": ["By Löwdin's projections, Co's d orbitals hold 7.81 electrons, and dxy + dx²−y² − (dxz + dyz)/2 − dz² is −0.02, with z along the axis of Vzz. These counts move charge from anions to cations, so they compare only between sites with like neighbours, and to about 0.03 electron. A positive imbalance makes Vzz more positive, but uneven p orbitals, which aren't counted, often outweigh it.", "At Y and Pd, a coarser mesh of k-points may change the gradient by up to a quarter, or by 0.04 × 10²¹ V/m² where it is small."]}, "run_times": {"this_property": ["Our DFT code, r²SCAN single point with electric field gradients, 2 runs (4 atoms, spin-polarised): 52 s (4,624 k-points) and 85 s (12,288 k-points) on 16 vCPUs (AMD EPYC).", "Our DFT code, r²SCAN single point (4 atoms, 3,136 k-points, spin-polarised): 1.9 min on 4 vCPUs (AMD EPYC).", "Together these used 44 vCPU-minutes."]}}